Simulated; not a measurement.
{"formula": "Nb2Co3Rh3", "space_group": "Pmmm", "property": "optical response and colour of a metal", "method": {"name": "r²SCAN", "program": "dft", "known_error": "In our tests on 21 metals, its reflectance near 633 nm missed the measured one by 4 percentage points in the median, but by 19 to 28 in copper, TiN and AuAl₂, and in an earlier test by 38 in VN."}, "notes": ["The spectrum is that of independent particles, without local fields or spin–orbit coupling. The free electrons' damping isn't calculated, but taken as 0.1 eV. The transitions between bands are smeared by 0.1 eV, and their lifetimes, which would smooth peaks and dips, are left out.", "A reflectance is a flat surface's at normal incidence, and the colour is that of its mirror reflection in daylight. They and ε are means over polarisations. The film is free-standing and has that mean ε, and the sunlight is AM1.5G. The sphere is far smaller than the wavelength, and a value for a range is a mean over photon energy.", "These are the figures of the magnetic order that is given, and can change much with that order. The plasma energy and colour can be far off if the moments are false.", "The lowest plasmon is taken as the first energy at which ε₁ rises through zero with an ε₂ under 2, or under 5 if that zero is sharp. The strongest peak of energy loss can lie far higher. Over 8 eV ε₁ often grazes zero, so the plasmon can be many eV wide, and another zero could have counted. Its energy hasn't been tested against measurement.", "The remaining notes are on the crystal's structure and ground state.", "r²SCAN puts the magnetic metals Cr, Fe and Co too low in energy beside many of their compounds, so one that has been made can seem unstable, most of all where that element is among its competing phases.", "r²SCAN can give a metal moments that are too large, or that the real one lacks, and can choose the wrong order."], "values": {"unscreened_plasma_energy_of_free_electrons_eV": 4.2, "least_unscreened_plasma_energy_over_polarisations_eV": 3.55, "polarisation_of_plasmon_and_onset": "along a", "lowest_plasmon_eV": 9.83, "interband_onset_eV": null, "reflectance_percent": {"450 nm": 65, "550 nm": 66, "633 nm": 64, "650 nm": 64}, "permittivity_at_633_nm": {"ε1": 14, "ε2": 50}, "interband_ε2": {"0.5 eV": 36, "0.75 eV": 25, "1 eV": 21, "1.25 eV": 30, "1.5 eV": 40, "2 eV": 49, "3 eV": 32, "5 eV": 8.6}, "colour_CIELAB": {"L*": 85, "a*": -1, "b*": 0, "C*": 1}, "sunlight_absorbed_by_an_opaque_piece_percent": 38, "daylight_through_a_10_nm_film_percent": 8, "width_of_hyperbolic_range_eV": 0.0, "absorption_of_a_small_sphere_in_water_um2_per_um3": {"400 to 700 nm": 6.4, "700 to 1350 nm": 2.2}, "mean_interband_ε2_from_800_to_2500_nm": 28}, "structure": {"cell": {"a": 3.716, "b": 3.772, "c": 7.681}, "sites": [["Nb", "2q", 0, 0, 0.2436], ["Co", "1b", 0.5, 0, 0], ["Co", "1e", 0, 0.5, 0], ["Co", "1g", 0, 0.5, 0.5], ["Rh", "1d", 0.5, 0, 0.5], ["Rh", "2t", 0.5, 0.5, 0.2421]], "relaxed_in": "r²SCAN", "starting_structure": "a calculated one from the Alexandria database"}, "ground_state": {"method": "r²SCAN", "program": "dft", "energy_above_hull_meV_per_atom": 28, "magnetic_order": "ferromagnetic"}, "notes_on_the_results": {"notes": ["The free electrons' plasma energy is 4.20 eV (4.5 along a, 4.5 along b and 3.6 along c). The plasmon is given for light polarised along a, where the crystal conducts best. That polarisation's ε₁ first rises through zero at 0.80 eV, but with an ε₂ of 26 that is too damped to count as a plasmon. The lowest zero that is sharp, or has little loss, is the plasmon at 9.83 eV.", "Up to 8 eV, the mean ε₂ of the transitions between bands has a local peak of 50 at 1.9 eV. For light polarised along a, the ε₂ of the transitions between bands is already over 1 at 0.3 eV, the lowest energy that is looked at, so no onset is given. A clear window, in which it stays under 1 just above the plasmon, is looked for only where the plasmon lies under 5 eV.", "The absorption of a small sphere of it in water has no strong, clear peak between 0.5 and 5 eV, but rises to 47 μm² per μm³ by 5 eV. The sphere's plasmon needs ε₁ near −3.5 and a small ε₂.", "From 0.63 eV to 0.79 eV, ε₁ is negative for one polarisation and positive for another, and that is the widest of several such stretches. But to count as hyperbolic it has to be larger in size than ε₂ in both, and no such range is 0.05 eV wide. Within that stretch it comes nearest at 0.71 eV, where ε is −8.1 + 31i along a, −7.0 + 31i along b and 8.5 + 32i along c."]}, "run_times": {"this_property": ["r²SCAN single point with independent-particle optics (8 atoms, 800 k-points, 400-point k-mesh for the optics, 141 bands, k·p interpolation between the k-points, spin-polarised): 73 s on 16 vCPUs (AMD EPYC)."]}}